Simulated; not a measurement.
{"material": "amorphous Mg₀.₆Al₀.₄O₁.₂ on 3C-SiC", "family": "amorphous insulators on silicon, germanium and other cubic channels", "design": {"channel": "3C-SiC", "host": "Mg", "guest": "Al", "share": 0.4, "nitrogen": 0}, "what": "one periodic stack of amorphous Mg₀.₆Al₀.₄O₁.₂ and 3C-SiC(001), with two interfaces", "formula": "Al18Mg27C60O74Si70", "method": "A stack is periodic, with two abrupt interfaces on 3C-SiC(001), and has no native oxide, interlayer, hydrogen or fixed charge. Both of the channel's faces end in Si. The insulator has just enough extra anions to take the electrons of the faces' cut bonds. The insulator was melted and quenched between the faces by the learned potential PET-MAD, with every mass set to 25 u, under restraints that keep the channel whole, its back bonds free of anions, the anions apart and the film unpolarised. Then r²SCAN relaxed it for up to about eight steps at one k-point, with the channel's inner planes held, and lined up the two sides by the potentials at their atoms. The insulator's edges are medians over 6 cells of the glass alone, which PET-MAD quenched and r²SCAN relaxed. They are from PBE0 with 1/ε∞ of exact exchange, in one snapshot of PET-MAD's zero-point and 300 K vibrations. The channel's edges are HSE06's at r²SCAN's lattice, with the valence edge raised as spin–orbit coupling raises r²SCAN's. The code is our DFT code, but for the channel's lattice and spin–orbit shift and the glass's ε∞, which are VASP's.", "check_against_measurements": {"summary": "This method failed its check, against internal photoemission from one group on 12 channels and photoemission from seven groups on silicon. Between channels, a change in the insulator's conduction edge over the channel's valence edge was 0.68 eV off (root mean square), where 0.5 was allowed and predicting no change gives 0.70. A change of insulator was 0.69 eV off for electrons, against 0.64, and 0.87 for holes, against 0.92. Without silica, both were about twice as far off as predicting no change. Against internal photoemission, the conduction edges of insulators other than silica lay 0.5 eV too low on silicon, on average, and 0.5 eV too high on germanium. Barriers for holes were 0.7 eV too high on average, and Al₂O₃'s and HfO₂'s on silicon 0.9 to 2.3 eV too high. Nine of the alloy channels weren't compared, SiGe among them. The channel's gap, which the barrier for electrons subtracts, is unchecked, as are the density, the permittivity and the bonds.", "properties": {}}, "caveats": ["The potential feels no long-range field, and it sets where the ions near the interface end up, and so the interface's dipole. Melting eight pairs again in r²SCAN moved their mean barriers by up to 0.7 eV, and the standard errors leave that out.", "A stack has a gap if r²SCAN gives it over 0.3 eV at its one k-point. The others are averaged in, and the mean is unsound if they are the majority.", "By our own rule, a cell is partly crystallised if its cations' strongest Bragg peak is over half a perfect crystal's. Glassy ones have 0.15 to 0.4 of it, and some lie between.", "The hybrid's gaps of these glasses can miss those of real films by about 2 eV either way. Silica's is 9.9 eV against a measured 8.9 (Afanas'ev and Stesmans, 2000)."], "this_stack": {"electron_barrier_ev": 2.787, "hole_barrier_ev": 1.39, "r2scan_gap_at_one_k_point_ev": 2.183}, "mean_of_all_stacks": {"electron_barrier_ev": 2.461, "hole_barrier_ev": 1.717, "percent_with_a_gap": 100.0}, "partly_crystallised": false, "strongest_bragg_peak_of_the_cations": 0.228, "mean_atom_of_the_channel_faces": {"bonds_to_insulator_anions": 2.0, "bonds_to_insulator_cations": 0.1, "bonds_along_the_face": 0.0, "share_with_under_four_bonds": 0.0}, "largest_force_left_ev_angstrom": 0.066, "quench_ps": 13.8, "structure_from_learned_potential": {"lattice_angstrom": [[8.708, 4.354, 0.0], [-4.354, 8.708, 0.0], [0.0, 0.0, 29.218]], "sites_fractional": [["Si", 0.9698, 0.0062, 0.4505], ["Si", 0.3325, 0.1045, 0.4457], ["Si", 0.2288, 0.394, 0.4545], ["Si", 0.5076, 0.5024, 0.4435], ["Si", 0.4214, 0.8063, 0.4484], ["Si", 0.6982, 0.8986, 0.437], ["Si", 0.6039, 0.2005, 0.4373], ["Si", 0.874, 0.3056, 0.4517], ["Si", 0.7844, 0.5946, 0.4419], ["Si", 0.0608, 0.705, 0.4535], ["C", 0.2564, 0.2498, 0.412], ["C", 0.355, 0.9485, 0.4102], ["C", 0.4503, 0.6531, 0.4104], ["C", 0.5513, 0.3543, 0.4061], ["C", 0.6512, 0.05, 0.4035], ["C", 0.7467, 0.746, 0.4054], ["C", 0.8431, 0.4461, 0.4086], ["C", 0.9467, 0.1584, 0.413], ["C", 0.0415, 0.8566, 0.4132], ["C", 0.1475, 0.5494, 0.4189], ["Si", 0.1006, 0.2014, 0.3746], ["Si", 0.1979, 0.9007, 0.3745], ["Si", 0.2958, 0.6014, 0.375], ["Si", 0.3995, 0.3011, 0.3711], ["Si", 0.4985, 0.9987, 0.3698], ["Si", 0.5964, 0.6991, 0.3702], ["Si", 0.7006, 0.4003, 0.3698], ["Si", 0.8043, 0.1031, 0.3707], ["Si", 0.9004, 0.8004, 0.3714], ["Si", 0.0004, 0.4974, 0.3749], ["C", 0.15, 0.05, 0.3353], ["C", 0.45, 0.15, 0.3353], ["C", 0.35, 0.45, 0.3353], ["C", 0.65, 0.55, 0.3353], ["C", 0.55, 0.85, 0.3353], ["C", 0.85, 0.95, 0.3353], ["C", 0.75, 0.25, 0.3353], ["C", 0.05, 0.35, 0.3353], ["C", 0.95, 0.65, 0.3353], ["C", 0.25, 0.75, 0.3353], ["Si", 0.0, 0.0, 0.298], ["Si", 0.3, 0.1, 0.298], ["Si", 0.2, 0.4, 0.298], ["Si", 0.5, 0.5, 0.298], ["Si", 0.4, 0.8, 0.298], ["Si", 0.7, 0.9, 0.298], ["Si", 0.6, 0.2, 0.298], ["Si", 0.9, 0.3, 0.298], ["Si", 0.8, 0.6, 0.298], ["Si", 0.1, 0.7, 0.298], ["C", 0.25, 0.25, 0.2608], ["C", 0.35, 0.95, 0.2608], ["C", 0.45, 0.65, 0.2608], ["C", 0.55, 0.35, 0.2608], ["C", 0.65, 0.05, 0.2608], ["C", 0.75, 0.75, 0.2608], ["C", 0.85, 0.45, 0.2608], ["C", 0.95, 0.15, 0.2608], ["C", 0.05, 0.85, 0.2608], ["C", 0.15, 0.55, 0.2608], ["Si", 0.1, 0.2, 0.2235], ["Si", 0.2, 0.9, 0.2235], ["Si", 0.3, 0.6, 0.2235], ["Si", 0.4, 0.3, 0.2235], ["Si", 0.5, 1.0, 0.2235], ["Si", 0.6, 0.7, 0.2235], ["Si", 0.7, 0.4, 0.2235], ["Si", 0.8, 0.1, 0.2235], ["Si", 0.9, 0.8, 0.2235], ["Si", 1.0, 0.5, 0.2235], ["C", 0.15, 0.05, 0.1863], ["C", 0.45, 0.15, 0.1863], ["C", 0.35, 0.45, 0.1863], ["C", 0.65, 0.55, 0.1863], ["C", 0.55, 0.85, 0.1863], ["C", 0.85, 0.95, 0.1863], ["C", 0.75, 0.25, 0.1863], ["C", 0.05, 0.35, 0.1863], ["C", 0.95, 0.65, 0.1863], ["C", 0.25, 0.75, 0.1863], ["Si", 0.0, 0.0, 0.149], ["Si", 0.3, 0.1, 0.149], ["Si", 0.2, 0.4, 0.149], ["Si", 0.5, 0.5, 0.149], ["Si", 0.4, 0.8, 0.149], ["Si", 0.7, 0.9, 0.149], ["Si", 0.6, 0.2, 0.149], ["Si", 0.9, 0.3, 0.149], ["Si", 0.8, 0.6, 0.149], ["Si", 0.1, 0.7, 0.149], ["C", 0.25, 0.25, 0.1118], ["C", 0.35, 0.95, 0.1118], ["C", 0.45, 0.65, 0.1118], ["C", 0.55, 0.35, 0.1118], ["C", 0.65, 0.05, 0.1118], ["C", 0.75, 0.75, 0.1118], ["C", 0.85, 0.45, 0.1118], ["C", 0.95, 0.15, 0.1118], ["C", 0.05, 0.85, 0.1118], ["C", 0.15, 0.55, 0.1118], ["Si", 0.0945, 0.1982, 0.0734], ["Si", 0.2036, 0.8995, 0.0734], ["Si", 0.3004, 0.6029, 0.0757], ["Si", 0.3996, 0.3006, 0.0769], ["Si", 0.5012, 0.999, 0.0723], ["Si", 0.5985, 0.7043, 0.0754], ["Si", 0.7011, 0.3955, 0.076], ["Si", 0.8007, 0.0982, 0.0706], ["Si", 0.9015, 0.8033, 0.0743], ["Si", 0.9995, 0.4959, 0.0761], ["C", 0.1498, 0.048, 0.0361], ["C", 0.4511, 0.1575, 0.0376], ["C", 0.3458, 0.4492, 0.0411], ["C", 0.6508, 0.5495, 0.0425], ["C", 0.5514, 0.8468, 0.0318], ["C", 0.8543, 0.9471, 0.0296], ["C", 0.7461, 0.2513, 0.0335], ["C", 0.0385, 0.3491, 0.0353], ["C", 0.9553, 0.6478, 0.041], ["C", 0.2576, 0.7489, 0.0347], ["Si", 0.0219, 0.9747, 0.9922], ["Si", 0.2937, 0.1272, 0.0042], ["Si", 0.1935, 0.4079, 0.0045], ["Si", 0.4997, 0.4988, 0.0089], ["Si", 0.4098, 0.7732, 0.9913], ["Si", 0.7078, 0.8722, 0.9926], ["Si", 0.5881, 0.2211, 0.9973], ["Si", 0.883, 0.3171, 0.9924], ["Si", 0.8028, 0.5984, 0.0099], ["Si", 0.1047, 0.6872, 0.0032], ["O", 0.648, 0.5449, 0.4727], ["O", 0.4337, 0.5763, 0.6709], ["O", 0.2018, 0.5902, 0.7427], ["O", 0.5512, 0.4757, 0.5874], ["O", 0.8715, 0.4851, 0.589], ["O", 0.318, 0.0922, 0.709], ["O", 0.9171, 0.3744, 0.4986], ["O", 0.0418, 0.056, 0.9455], ["O", 0.8897, 0.3235, 0.8363], ["Mg", 0.2829, 0.4314, 0.8635], ["Al", 0.5477, 0.5986, 0.8417], ["O", 0.8192, 0.9467, 0.4721], ["Mg", 0.031, 0.715, 0.7131], ["O", 0.5821, 0.157, 0.9465], ["O", 0.7548, 0.7894, 0.7661], ["Al", 0.9277, 0.5035, 0.8258], ["O", 0.1081, 0.2355, 0.7485], ["Al", 0.2993, 0.2125, 0.7562], ["Mg", 0.0141, 0.9001, 0.5475], ["O", 0.1773, 0.3186, 0.5011], ["O", 0.3524, 0.2485, 0.6037], ["O", 0.0943, 0.9465, 0.7513], ["Al", 0.183, 0.2281, 0.6293], ["Mg", 0.7741, 0.8171, 0.835], ["Al", 0.7446, 0.2191, 0.7011], ["O", 0.3353, 0.0421, 0.9606], ["O", 0.5826, 0.2065, 0.6712], ["O", 0.6131, 0.5043, 0.8876], ["O", 0.1504, 0.5459, 0.9745], ["Mg", 0.7476, 0.5847, 0.7431], ["O", 0.7097, 0.5292, 0.6751], ["Al", 0.0507, 0.0885, 0.7145], ["O", 0.5717, 0.7809, 0.8383], ["Mg", 0.1902, 0.9009, 0.6277], ["Mg", 0.8889, 0.1554, 0.6068], ["O", 0.0665, 0.2396, 0.5795], ["O", 0.4762, 0.1601, 0.4689], ["O", 0.9922, 0.5502, 0.6741], ["Mg", 0.5339, 0.1551, 0.6046], ["O", 0.8708, 0.2485, 0.9439], ["O", 0.2713, 0.0587, 0.4942], ["O", 0.212, 0.8347, 0.8217], ["Al", 0.3228, 0.673, 0.707], ["O", 0.8523, 0.0086, 0.8382], ["O", 0.1952, 0.0054, 0.5673], ["Mg", 0.5578, 0.8439, 0.7738], ["O", 0.4093, 0.8256, 0.9384], ["O", 0.3781, 0.4572, 0.4763], ["O", 0.5493, 0.3752, 0.9762], ["Mg", 0.084, 0.4334, 0.7213], ["O", 0.9306, 0.5371, 0.7656], ["Al", 0.5603, 0.3548, 0.778], ["O", 0.2383, 0.2699, 0.9766], ["O", 0.1054, 0.4874, 0.8392], ["Mg", 0.8539, 0.7966, 0.6186], ["O", 0.6134, 0.9819, 0.7271], ["Mg", 0.5538, 0.3227, 0.9045], ["Mg", 0.0514, 0.967, 0.8234], ["Al", 0.5134, 0.8593, 0.6005], ["O", 0.3592, 0.0617, 0.7912], ["O", 0.6646, 0.9274, 0.9435], ["O", 0.8635, 0.0814, 0.7204], ["O", 0.3859, 0.8015, 0.7445], ["Mg", 0.0868, 0.2837, 0.8184], ["O", 0.2005, 0.7527, 0.6722], ["Mg", 0.4059, 0.3665, 0.6739], ["O", 0.4295, 0.3286, 0.7384], ["O", 0.1993, 0.5191, 0.5713], ["O", 0.7613, 0.7168, 0.973], ["O", 0.3483, 0.7887, 0.4969], ["Al", 0.8589, 0.4627, 0.6483], ["O", 0.8504, 0.9662, 0.5795], ["Al", 0.1467, 0.1521, 0.5312], ["O", 0.0549, 0.8162, 0.9728], ["Mg", 0.2088, 0.6342, 0.8075], ["O", 0.6433, 0.7448, 0.614], ["O", 0.5219, 0.9842, 0.5534], ["O", 0.5947, 0.5303, 0.7874], ["Mg", 0.2179, 0.1359, 0.9145], ["O", 0.8427, 0.4782, 0.9736], ["Al", 0.5833, 0.5844, 0.6355], ["O", 0.1067, 0.126, 0.8591], ["Al", 0.7838, 0.9142, 0.7227], ["O", 0.5707, 0.8581, 0.4686], ["Al", 0.4957, 0.9964, 0.9309], ["O", 0.016, 0.0619, 0.5002], ["O", 0.3674, 0.6055, 0.8491], ["Al", 0.4872, 0.0591, 0.6929], ["O", 0.3614, 0.2738, 0.8934], ["Mg", 0.7658, 0.1877, 0.8105], ["O", 0.0536, 0.7643, 0.5949], ["O", 0.4555, 0.6189, 0.9757], ["Al", 0.3468, 0.9371, 0.5375], ["Al", 0.4002, 0.167, 0.8415], ["O", 0.0925, 0.0837, 0.6549], ["O", 0.4734, 0.9795, 0.6408], ["Mg", 0.1321, 0.6001, 0.6301], ["Mg", 0.0307, 0.4231, 0.5507], ["O", 0.2003, 0.3686, 0.6665], ["Mg", 0.3682, 0.4185, 0.5679], ["O", 0.3509, 0.8011, 0.5835], ["O", 0.9121, 0.6444, 0.4719], ["Mg", 0.7735, 0.5821, 0.914], ["O", 0.8555, 0.6428, 0.8574], ["O", 0.428, 0.0161, 0.8758], ["O", 0.8793, 0.8223, 0.6836], ["O", 0.2931, 0.2979, 0.8114], ["O", 0.5683, 0.2452, 0.8289], ["Mg", 0.9281, 0.1344, 0.8935], ["Mg", 0.7198, 0.4011, 0.5561], ["Mg", 0.2158, 0.6992, 0.5483], ["O", 0.8608, 0.285, 0.6605], ["O", 0.7076, 0.2085, 0.5723], ["O", 0.7303, 0.2316, 0.4713], ["Mg", 0.7158, 0.0412, 0.5361], ["Al", 0.2689, 0.9198, 0.769], ["O", 0.7143, 0.2937, 0.7537], ["Mg", 0.378, 0.8159, 0.8671], ["O", 0.0994, 0.7736, 0.5013]]}, "structure_after_r2scan": {"lattice_angstrom": [[8.708, 4.354, 0.0], [-4.354, 8.708, 0.0], [0.0, 0.0, 29.218]], "sites_fractional": [["Si", 0.9727, 0.0048, 0.4512], ["Si", 0.3338, 0.1035, 0.4464], ["Si", 0.2289, 0.3916, 0.4547], ["Si", 0.5075, 0.5017, 0.4435], ["Si", 0.4219, 0.8053, 0.4488], ["Si", 0.6992, 0.8992, 0.4376], ["Si", 0.6056, 0.2011, 0.4377], ["Si", 0.8757, 0.3071, 0.4529], ["Si", 0.7845, 0.5958, 0.4422], ["Si", 0.0631, 0.7012, 0.4538], ["C", 0.2572, 0.2484, 0.4119], ["C", 0.3555, 0.9479, 0.4104], ["C", 0.4505, 0.6526, 0.4103], ["C", 0.5521, 0.3541, 0.406], ["C", 0.6522, 0.0503, 0.4038], ["C", 0.7473, 0.7471, 0.4054], ["C", 0.8438, 0.4465, 0.409], ["C", 0.9483, 0.1581, 0.4138], ["C", 0.043, 0.855, 0.4138], ["C", 0.1476, 0.5475, 0.4188], ["Si", 0.1012, 0.2011, 0.3751], ["Si", 0.1983, 0.9004, 0.3749], ["Si", 0.296, 0.6006, 0.3753], ["Si", 0.4, 0.3007, 0.3715], ["Si", 0.4993, 0.9987, 0.3703], ["Si", 0.5969, 0.6997, 0.3706], ["Si", 0.7012, 0.4004, 0.3703], ["Si", 0.805, 0.1033, 0.3713], ["Si", 0.9011, 0.8003, 0.3719], ["Si", 0.0004, 0.4974, 0.3752], ["C", 0.15, 0.05, 0.3353], ["C", 0.45, 0.15, 0.3353], ["C", 0.35, 0.45, 0.3353], ["C", 0.65, 0.55, 0.3353], ["C", 0.55, 0.85, 0.3353], ["C", 0.85, 0.95, 0.3353], ["C", 0.75, 0.25, 0.3353], ["C", 0.05, 0.35, 0.3353], ["C", 0.95, 0.65, 0.3353], ["C", 0.25, 0.75, 0.3353], ["Si", 0.0, 0.0, 0.298], ["Si", 0.3, 0.1, 0.298], ["Si", 0.2, 0.4, 0.298], ["Si", 0.5, 0.5, 0.298], ["Si", 0.4, 0.8, 0.298], ["Si", 0.7, 0.9, 0.298], ["Si", 0.6, 0.2, 0.298], ["Si", 0.9, 0.3, 0.298], ["Si", 0.8, 0.6, 0.298], ["Si", 0.1, 0.7, 0.298], ["C", 0.25, 0.25, 0.2608], ["C", 0.35, 0.95, 0.2608], ["C", 0.45, 0.65, 0.2608], ["C", 0.55, 0.35, 0.2608], ["C", 0.65, 0.05, 0.2608], ["C", 0.75, 0.75, 0.2608], ["C", 0.85, 0.45, 0.2608], ["C", 0.95, 0.15, 0.2608], ["C", 0.05, 0.85, 0.2608], ["C", 0.15, 0.55, 0.2608], ["Si", 0.1, 0.2, 0.2235], ["Si", 0.2, 0.9, 0.2235], ["Si", 0.3, 0.6, 0.2235], ["Si", 0.4, 0.3, 0.2235], ["Si", 0.5, 1.0, 0.2235], ["Si", 0.6, 0.7, 0.2235], ["Si", 0.7, 0.4, 0.2235], ["Si", 0.8, 0.1, 0.2235], ["Si", 0.9, 0.8, 0.2235], ["Si", 1.0, 0.5, 0.2235], ["C", 0.15, 0.05, 0.1863], ["C", 0.45, 0.15, 0.1863], ["C", 0.35, 0.45, 0.1863], ["C", 0.65, 0.55, 0.1863], ["C", 0.55, 0.85, 0.1863], ["C", 0.85, 0.95, 0.1863], ["C", 0.75, 0.25, 0.1863], ["C", 0.05, 0.35, 0.1863], ["C", 0.95, 0.65, 0.1863], ["C", 0.25, 0.75, 0.1863], ["Si", 0.0, 0.0, 0.149], ["Si", 0.3, 0.1, 0.149], ["Si", 0.2, 0.4, 0.149], ["Si", 0.5, 0.5, 0.149], ["Si", 0.4, 0.8, 0.149], ["Si", 0.7, 0.9, 0.149], ["Si", 0.6, 0.2, 0.149], ["Si", 0.9, 0.3, 0.149], ["Si", 0.8, 0.6, 0.149], ["Si", 0.1, 0.7, 0.149], ["C", 0.25, 0.25, 0.1118], ["C", 0.35, 0.95, 0.1118], ["C", 0.45, 0.65, 0.1118], ["C", 0.55, 0.35, 0.1118], ["C", 0.65, 0.05, 0.1118], ["C", 0.75, 0.75, 0.1118], ["C", 0.85, 0.45, 0.1118], ["C", 0.95, 0.15, 0.1118], ["C", 0.05, 0.85, 0.1118], ["C", 0.15, 0.55, 0.1118], ["Si", 0.0953, 0.1978, 0.0734], ["Si", 0.2034, 0.8995, 0.0733], ["Si", 0.3008, 0.6023, 0.0754], ["Si", 0.3998, 0.3, 0.0768], ["Si", 0.5014, 0.9987, 0.0722], ["Si", 0.5986, 0.7038, 0.0752], ["Si", 0.7009, 0.3955, 0.076], ["Si", 0.801, 0.0977, 0.0706], ["Si", 0.9017, 0.8032, 0.0739], ["Si", 0.9997, 0.4956, 0.076], ["C", 0.1503, 0.048, 0.0364], ["C", 0.4514, 0.1568, 0.0382], ["C", 0.3463, 0.4484, 0.0414], ["C", 0.6508, 0.549, 0.0429], ["C", 0.552, 0.8468, 0.0322], ["C", 0.8549, 0.9471, 0.0298], ["C", 0.7466, 0.251, 0.0345], ["C", 0.0398, 0.3485, 0.036], ["C", 0.9551, 0.6472, 0.0415], ["C", 0.2574, 0.7488, 0.0352], ["Si", 0.023, 0.9758, 0.9919], ["Si", 0.2948, 0.126, 0.0043], ["Si", 0.1945, 0.4068, 0.0048], ["Si", 0.5, 0.4974, 0.009], ["Si", 0.4098, 0.7731, 0.992], ["Si", 0.7092, 0.8716, 0.9928], ["Si", 0.5895, 0.2196, 0.9981], ["Si", 0.8845, 0.3146, 0.9937], ["Si", 0.803, 0.5967, 0.0103], ["Si", 0.1045, 0.6872, 0.0036], ["O", 0.6474, 0.5467, 0.4722], ["O", 0.4468, 0.5662, 0.672], ["O", 0.2114, 0.5873, 0.7441], ["O", 0.57, 0.4634, 0.5898], ["O", 0.8888, 0.4784, 0.5913], ["O", 0.34, 0.1108, 0.7043], ["O", 0.9169, 0.3735, 0.5007], ["O", 0.0476, 0.0556, 0.9452], ["O", 0.8997, 0.3072, 0.8417], ["Mg", 0.2937, 0.422, 0.8644], ["Al", 0.5567, 0.5922, 0.843], ["O", 0.8207, 0.9472, 0.4726], ["Mg", 0.0503, 0.7219, 0.7114], ["O", 0.5857, 0.1526, 0.9479], ["O", 0.7721, 0.78, 0.767], ["Al", 0.9364, 0.4883, 0.8293], ["O", 0.1217, 0.2285, 0.7486], ["Al", 0.3135, 0.2098, 0.7557], ["Mg", 0.0259, 0.8892, 0.5484], ["O", 0.1745, 0.3142, 0.5004], ["O", 0.3681, 0.2402, 0.6066], ["O", 0.1114, 0.9383, 0.7509], ["Al", 0.197, 0.2223, 0.6312], ["Mg", 0.7864, 0.8069, 0.836], ["Al", 0.7633, 0.2155, 0.7034], ["O", 0.3405, 0.0388, 0.9617], ["O", 0.6046, 0.2009, 0.6731], ["O", 0.6185, 0.4987, 0.8897], ["O", 0.15, 0.5455, 0.9757], ["Mg", 0.7671, 0.5738, 0.7449], ["O", 0.7241, 0.5212, 0.6773], ["Al", 0.0625, 0.0825, 0.7154], ["O", 0.5828, 0.7736, 0.8398], ["Mg", 0.2002, 0.8921, 0.6281], ["Mg", 0.9059, 0.145, 0.6096], ["O", 0.0808, 0.2332, 0.5809], ["O", 0.4775, 0.1609, 0.4687], ["O", 0.0018, 0.5517, 0.6766], ["Mg", 0.553, 0.1491, 0.6067], ["O", 0.8737, 0.2425, 0.946], ["O", 0.2785, 0.0571, 0.4956], ["O", 0.2198, 0.8255, 0.8238], ["Al", 0.3367, 0.6638, 0.7082], ["O", 0.8615, 0.9993, 0.8388], ["O", 0.2041, 0.9974, 0.568], ["Mg", 0.5727, 0.8319, 0.7744], ["O", 0.4114, 0.8233, 0.939], ["O", 0.3779, 0.4554, 0.4758], ["O", 0.5497, 0.3728, 0.9771], ["Mg", 0.0921, 0.4302, 0.7228], ["O", 0.9422, 0.5131, 0.7695], ["Al", 0.5756, 0.3508, 0.7797], ["O", 0.2402, 0.2688, 0.9772], ["O", 0.1141, 0.4762, 0.8426], ["Mg", 0.8674, 0.7858, 0.6196], ["O", 0.6271, 0.9754, 0.7302], ["Mg", 0.5634, 0.3139, 0.9038], ["Mg", 0.0596, 0.9593, 0.8241], ["Al", 0.5289, 0.8514, 0.6012], ["O", 0.3693, 0.0553, 0.7894], ["O", 0.6666, 0.9242, 0.9436], ["O", 0.8775, 0.0757, 0.7236], ["O", 0.3988, 0.7933, 0.7461], ["Mg", 0.0981, 0.2752, 0.8177], ["O", 0.219, 0.7454, 0.6724], ["Mg", 0.4164, 0.3522, 0.676], ["O", 0.4431, 0.3316, 0.741], ["O", 0.2152, 0.5107, 0.5721], ["O", 0.7628, 0.7158, 0.9739], ["O", 0.3525, 0.7877, 0.4978], ["Al", 0.874, 0.457, 0.6504], ["O", 0.8645, 0.9558, 0.5808], ["Al", 0.1536, 0.1454, 0.5321], ["O", 0.0557, 0.8164, 0.9735], ["Mg", 0.2137, 0.6237, 0.8092], ["O", 0.6564, 0.7335, 0.6146], ["O", 0.535, 0.9787, 0.5543], ["O", 0.6116, 0.5251, 0.7898], ["Mg", 0.2277, 0.1235, 0.9131], ["O", 0.8438, 0.4749, 0.9748], ["Al", 0.5978, 0.5746, 0.6375], ["O", 0.117, 0.1182, 0.8585], ["Al", 0.7975, 0.9087, 0.7243], ["O", 0.5715, 0.8567, 0.4684], ["Al", 0.4994, 0.9932, 0.931], ["O", 0.0229, 0.0537, 0.5012], ["O", 0.3764, 0.5977, 0.8499], ["Al", 0.5072, 0.0551, 0.694], ["O", 0.3706, 0.2641, 0.894], ["Mg", 0.776, 0.1753, 0.8113], ["O", 0.0679, 0.754, 0.5961], ["O", 0.4542, 0.6184, 0.9767], ["Al", 0.3582, 0.9337, 0.539], ["Al", 0.4085, 0.1599, 0.841], ["O", 0.104, 0.0771, 0.6559], ["O", 0.5019, 0.9714, 0.6425], ["Mg", 0.1475, 0.5857, 0.632], ["Mg", 0.0441, 0.4169, 0.5515], ["O", 0.2092, 0.3702, 0.6659], ["Mg", 0.3848, 0.4131, 0.5729], ["O", 0.3646, 0.7973, 0.5846], ["O", 0.9121, 0.6455, 0.472], ["Mg", 0.7789, 0.5768, 0.9152], ["O", 0.8656, 0.6318, 0.8593], ["O", 0.43, 0.0094, 0.876], ["O", 0.8935, 0.8235, 0.684], ["O", 0.3025, 0.2904, 0.8119], ["O", 0.5784, 0.2384, 0.8304], ["Mg", 0.9372, 0.1415, 0.8923], ["Mg", 0.7395, 0.3912, 0.5582], ["Mg", 0.2285, 0.6921, 0.5495], ["O", 0.8821, 0.2799, 0.6635], ["O", 0.7273, 0.1994, 0.5747], ["O", 0.7312, 0.2338, 0.4716], ["Mg", 0.7308, 0.0335, 0.5382], ["Al", 0.281, 0.9069, 0.772], ["O", 0.7286, 0.287, 0.7561], ["Mg", 0.3861, 0.8064, 0.8685], ["O", 0.1067, 0.7595, 0.5024]]}, "definitions": "The barrier for holes is the channel's valence edge less the insulator's, and that for electrons is the insulator's conduction edge less the channel's. By our own rule, the glass's valence edge passes over one filled level for every 20 anions, which in oxides usually puts it 0.2 to 0.7 eV under the highest, and with nitrogen can put it further. Its conduction edge passes over up to as many empty levels that are spread over fewer than ten atoms.", "run_times": ["r²SCAN and HSE06 on the channel's crystal in our DFT code (8 atoms): 9 s on 16 vCPUs (AMD EPYC).", "melt, quench and vibrations of the glass with PET-MAD, 6 runs (132 atoms): 1,480 to 3,333 s each on 4 vCPUs (AMD EPYC, Intel Xeon).", "r²SCAN relaxation of the glass in our DFT code, 6 runs (132 atoms): 103 to 296 s each on 16 vCPUs (AMD EPYC).", "levels of the glass in our DFT code, once with HSE06 and twice with dielectric-dependent PBE0, 6 runs (132 atoms): 271 to 443 s each on 16 vCPUs (AMD EPYC).", "melt and quench of the insulator on the channel with PET-MAD, 10 runs (249 atoms): 792 to 1,650 s each on 16 vCPUs (AMD EPYC, Intel Xeon).", "r²SCAN relaxation of the stack in our DFT code, 10 runs (249 atoms): 67 to 174 s each on 16 vCPUs (AMD EPYC, Intel Xeon)."]}